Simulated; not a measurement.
{"formula": "HgZnTe2", "space_group": "Pmn2_1", "property": "Raman spectrum", "method": {"name": "harmonic modes at Γ, from force constants by displacements in r²SCAN+rVV10, and Born charges and Raman tensors by perturbation theory in r²SCAN, with Placzek's formula for a powder's areas at 532 nm and 300 K, off resonance", "program": "The DFT code, with our own scripts for the modes, their symmetries and their areas", "known_error": "In our tests on 40 insulators, half of 110 measured Raman lines were met within 1.4%, and nine in ten within 7%."}, "notes": ["Strongest means of largest area. Widths aren't calculated, and a narrow line may stand taller.", "Only a few kinds of bond are examined in naming a mode's motion, so it may also stretch others.", "Stability away from Γ wasn't calculated.", "The values leave out spin–orbit coupling.", "The remaining notes are on the crystal's structure and ground state.", "The ground state's two gaps alone don't show whether spin–orbit coupling has inverted the bands.", "With spin–orbit coupling a gap in r²SCAN+rVV10 is usually too narrow, unless the bands are inverted, so it needn't be nearer the real one than the gap without."], "caution": "Some of these results are doubtful; see the notes after them.", "structure": {"cell": {"a": 4.439, "b": 8.916, "c": 6.302}, "sites": [["Hg", "2a", 0, 0.1388, 0], ["Zn", "2a", 0, 0.6185, -0.0003], ["Te", "2a", 0, 0.3907, 0.2679], ["Te", "2a", 0, 0.8652, 0.2264]], "relaxed_in": "r²SCAN+rVV10", "starting_structure": "a calculated one from the Alexandria database"}, "values": {"lines_allowed_by_symmetry": 21, "strongest_line_cm-1": null, "strongest_line_percent_of_area": null, "strongest_line_efficiency_1e-9_per_cm_per_sr": null, "total_efficiency_1e-9_per_cm_per_sr": null, "lines": [{"frequency_cm-1": 17, "symmetry": "A2", "area_percent_of_strongest": null, "kinetic_energy_and_motion": "Hg 76%, Te 24%"}, {"frequency_cm-1": 23, "symmetry": "A1", "area_percent_of_strongest": null, "kinetic_energy_and_motion": "Hg 70%, Te 24%"}, {"frequency_cm-1": 32, "symmetry": "B1", "area_percent_of_strongest": null, "kinetic_energy_and_motion": "Te 45%, Hg 32%, Zn 23%"}, {"frequency_cm-1": 44, "symmetry": "B2", "area_percent_of_strongest": null, "kinetic_energy_and_motion": "Hg 58%, Te 29%"}, {"frequency_cm-1": 48, "symmetry": "A2", "area_percent_of_strongest": null, "kinetic_energy_and_motion": "Te 56%, Zn 44%"}, {"frequency_cm-1": 53, "symmetry": "A1", "area_percent_of_strongest": null, "kinetic_energy_and_motion": "Te 42%, Zn 32%, Hg 26%"}, {"frequency_cm-1": 85, "symmetry": "B2", "area_percent_of_strongest": null, "kinetic_energy_and_motion": "Hg 60%, Te 30%"}, {"frequency_cm-1": 97, "symmetry": "A1", "area_percent_of_strongest": null, "kinetic_energy_and_motion": "Te 53%, Zn 25%, Hg 22%"}, {"frequency_cm-1": 119, "symmetry": "B1", "area_percent_of_strongest": null, "kinetic_energy_and_motion": "Te 70%, Hg 29%"}, {"frequency_cm-1": 126, "symmetry": "B2", "area_percent_of_strongest": null, "kinetic_energy_and_motion": "Te 81%"}, {"frequency_cm-1": 130, "symmetry": "A2", "area_percent_of_strongest": null, "kinetic_energy_and_motion": "Te 75%, Hg 24%"}, {"frequency_cm-1": 130, "symmetry": "B2", "area_percent_of_strongest": null, "kinetic_energy_and_motion": "Te 54%, Hg 31%, Zn 15%"}, {"frequency_cm-1": 131, "symmetry": "A1", "area_percent_of_strongest": null, "kinetic_energy_and_motion": "Te 77%, Hg 22%"}, {"frequency_cm-1": 132, "symmetry": "A1", "area_percent_of_strongest": null, "kinetic_energy_and_motion": "Te 71%, Hg 21%"}, {"frequency_cm-1": 138, "symmetry": "B2", "area_percent_of_strongest": null, "kinetic_energy_and_motion": "Te 98%"}, {"frequency_cm-1": 168, "symmetry": "A2", "area_percent_of_strongest": null, "kinetic_energy_and_motion": "Zn 55%, Te 45%; stretches Zn–Te"}, {"frequency_cm-1": 171, "symmetry": "B1", "area_percent_of_strongest": null, "kinetic_energy_and_motion": "Zn 64%, Te 36%; stretches Zn–Te"}, {"frequency_cm-1": 172, "symmetry": "B2", "area_percent_of_strongest": null, "kinetic_energy_and_motion": "Zn 72%, Te 27%; stretches Zn–Te"}, {"frequency_cm-1": 174, "symmetry": "A1", "area_percent_of_strongest": null, "kinetic_energy_and_motion": "Zn 55%, Te 45%; stretches Zn–Te"}, {"frequency_cm-1": 181, "symmetry": "B2", "area_percent_of_strongest": null, "kinetic_energy_and_motion": "Zn 68%, Te 32%; stretches Zn–Te"}, {"frequency_cm-1": 182, "symmetry": "A1", "area_percent_of_strongest": null, "kinetic_energy_and_motion": "Zn 61%, Te 39%; stretches Zn–Te"}], "optical_modes_by_where_symmetry_allows_them": {"Raman": "4A2", "Raman and infrared": "7A1 + 3B1 + 7B2"}, "mean_electronic_permittivity": 10.44}, "ground_state": {"method": "r²SCAN+rVV10", "program": "dft", "energy_above_hull_meV_per_atom": 8, "magnetic_order": "none"}, "notes_on_the_results": {"notes": ["In r²SCAN+rVV10 the least direct gap is only 0.50 eV, under our limit of 0.7 eV, below which a response of third order depends strongly on the gap, and may not be converged. So the lines' areas are unsettled, and nothing that rests on them counts as a value.", "Its lines under 50 cm⁻¹ aren't counted among the strongest, in the shares or in the efficiencies. They lie close to the laser's own line, and their areas go nearly as the inverse square of an unsure frequency. As calculated, and in percent of the strongest line above 50 cm⁻¹, those areas are under 1 at 17, 297 at 23, 296 at 32, 50 at 44 and 8 at 48 cm⁻¹.", "By the unsettled areas, the line of largest area above 50 cm⁻¹, at 97 cm⁻¹ and of symmetry A1, has an efficiency of 1742 × 10⁻⁹ per cm and steradian, and 26% of the area of all the transverse lines above 50 cm⁻¹. Together, they have 6801 × 10⁻⁹ per cm and steradian.", "The line at 53 cm⁻¹ is 97% as strong as the strongest, so a small error could make them change places.", "In the vibration at 97 cm⁻¹, with the largest move of an atom taken as 0.1 Å, the first-order changes of length include 0.00 to +0.06 Å for Zn–Te (2.62 to 2.66 Å long, and changing most at 2.64) and −0.06 to +0.02 Å for Hg–Te (2.81 to 2.83 Å long).", "For the three strongest lines above 50 cm⁻¹ by the unsettled areas, the sites with at least 15% of the kinetic energy are: Te2 (48%), Zn (25%) and Hg (22%) in the A1 line at 97 cm⁻¹; Te1 (41%), Zn (32%) and Hg (26%) in the A1 line at 53 cm⁻¹; Te1 (61%), Hg (22%) and Te2 (16%) in the A1 line at 131 cm⁻¹. An element's sites are numbered in the structure's order.", "With a least direct gap of only 0.50 eV in r²SCAN+rVV10, the Raman strengths are rough, and in our test a gap of 1.2 eV gave ZnO the wrong strongest line. They grow fast as a gap narrows, so any error in the gap shows in them, and a laser of 2.33 eV that is near the real gap, or above it, gives other strengths, by resonance.", "The lowest frequency is too near zero to tell whether the crystal would distort, since for such a vibration a real one under 20 cm⁻¹ can't be told from an imaginary one.", "Polar modes are given at their transverse frequencies, with only the Raman area that is scattered within about 15 cm⁻¹ of those. Their longitudinal and oblique waves scatter at other frequencies, up to 193 cm⁻¹, and are left out of the lines, the total and the shares.", "The remaining notes are on the crystal's structure and ground state.", "Another structure of this formula, one built by analogy in space group I-42d, lies 6 meV per atom below the crystal.", "In r²SCAN+rVV10, a gap as narrow as this crystal's is often half the real one, or less."]}, "run_times": {"this_property": ["r²SCAN+rVV10 finite-difference Γ-point phonons with their ground state (8 atoms, 144 k-points): 79 s on 16 vCPUs (AMD EPYC).", "r²SCAN DFPT permittivity and Born charges with their ground state (8 atoms, 144 k-points, further k-points of its own for the field's response): 94 s on 16 vCPUs (AMD EPYC).", "r²SCAN DFPT Raman tensors and χ⁽²⁾ with their ground state (8 atoms, 60 k-points, 490-point k-mesh for the density and further k-points of its own for the field's response): 25 min on 16 vCPUs (AMD EPYC).", "Together these used 7.4 vCPU-hours."]}}